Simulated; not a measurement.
{"formula": "K2TiO3", "space_group": "Cmcm", "property": "point defect", "of": {"defect": "Nb on Ti's site"}, "method": {"name": "HSE06 supercell at one k-point, with the atoms held where r²SCAN left them after a search in PBEsol, and corrected for its size", "program": "VASP 6.6.1, with our DFT code for the band gap and the permittivities, and pydefect 0.10.1 for the correction"}, "notes": ["Charges from +1 to −1 were calculated, in a supercell of 72 atoms whose images lie 10.0 Å apart. There, at one mean-value k-point, away from Γ, VASP relaxed ten defect structures with PBEsol, and then, with r²SCAN, the best at each charge that the defect held. A relaxation stops, often at its first step in the second functional, once it is predicted to gain under 4 meV more in the first or 8 meV in the second, and that gain is counted. One that runs out of steps may have up to 50 meV left. The size correction (after Kumagai and Oba) uses a static permittivity of 7 to 24 by axis.", "Where Nb has a partly filled d or f shell, its levels are less sure, since its structures and spins come from semilocal functionals, and a hybrid too can misplace such a shell.", "Only the nearest neighbours are listed, so longer bonds may be left out.", "In such a compound of Ti, HSE06's gap may be too wide as well as too narrow, and the levels' depths err with it.", "The remaining notes are on the crystal's structure and ground state.", "In a wide-gap oxide of Ti, V, Nb, Ta, Mo or W, the gap in r²SCAN is typically 0 to 15% below the measured edge of absorption, by our tests."], "caution": "Some of these results are doubtful; see the notes after them.", "structure": {"cell": {"a": 10.029, "b": 6.955, "c": 5.446}, "sites": [["K", "8g", 0.1624, 0.1482, 0.25], ["Ti", "4c", 0, 0.5852, 0.25], ["O", "4c", 0, 0.8379, 0.25], ["O", "8e", 0.3737, 0, 0]], "relaxed_in": "r²SCAN", "starting_structure": "a calculated one from the Materials Project"}, "values": {"host_band_gap_eV": 5.19, "stable_charges": [1, 0], "further_charges_may_be_stable": true, "transition_levels": [{"charges": "+1/0", "above_valence_band_eV": 4.01, "below_conduction_band_eV": 1.18}]}, "ground_state": {"method": "r²SCAN", "program": "our DFT code", "energy_above_hull_meV_per_atom": 0, "magnetic_order": "none"}, "notes_on_the_results": {"notes": ["VASP then ran HSE06 on three of the defect's structures and on the perfect cell, with the atoms held. Those are the states that were stable in r²SCAN or might become so, with any other spin that lay lowest in PBEsol but that neither of the two could hold, and the hybrid hasn't tested any other charge. The valence-band top is the perfect cell's highest level, moved by r²SCAN's step from its k-point to the true top, and the gap of 5.2 eV is HSE06's by our DFT code.", "The study in r²SCAN has these doubts. At a charge of −1, but for the move of the conduction-band bottom to HSE06's, electrons are bound hardly more deeply than in the perfect crystal, if at all, and may lie on the host. So that charge isn't counted. Whether a charge more negative than 0 is stable isn't known, since that turns on an energy that this method can't give. The hybrid ran only on its structures, so a level beside a charge of −1 isn't settled here either.", "As the Fermi level rises through the gap, the defect's charge goes from +1 to 0. (+1/0) lies 4.01 eV above the valence-band top and 1.18 eV below the conduction-band bottom. No negative state was found to be stable in the gap (though the crossing (0/−1) lies only 0.37 eV inside the conduction band).", "Counting from the valence-band top, the study from r²SCAN's energies, in the same gap, has (+1/0) at 3.98 eV; (0/−1) at 4.98 eV. Not all of that study's levels are settled.", "At a charge of +1, it has 5 O at 1.83 to 1.98 Å, where Ti had 5 O at 1.76 to 1.95 Å. At a charge of 0, with one unpaired electron and 79% of the atoms' spin on one Nb, it has 5 O at 1.84 to 2.05 Å, where Ti had 5 O at 1.76 to 1.95 Å.", "At a charge of −1, HSE06 leaves a force of 1.0 eV/Å, net of any in the perfect cell, on an atom of a localised state that misses being stable by 0.37 eV, so that state might gain up to some tenths of an eV by relaxing."], "on_the_method": {"known_error": "Twenty donors' levels were 0.13 eV from measured ones on average, but the eight deeper than 0.1 eV were 0.3 off and the worst 1.2."}}, "run_times": {"this_property": ["Our DFT code, r²SCAN single point (12 atoms, 75 k-points): 8 s on 4 vCPUs (AMD EPYC).", "Our DFT code, HSE06 single point with band energies (12 atoms, 36 k-points, bands at 2 k-points): 36 s on 16 vCPUs (AMD EPYC).", "Our DFT code, r²SCAN single point with band energies (12 atoms, 90 k-points, bands at 4 k-points): 8 s on 4 vCPUs (AMD EPYC).", "Our DFT code, r²SCAN DFPT Γ-point phonons, permittivity and Born charges with their ground state (12 atoms, 75 k-points, further k-points of its own for the field's response): 27 s on 16 vCPUs (AMD EPYC).", "pydefect, finite-size charge corrections, 12 runs: 2 to 4 s each on 4 vCPUs, summing to 32 s.", "Its runs, timed or not, include those on the perfect crystal, and the semilocal search for the defect's structures."]}}